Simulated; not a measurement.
{"formula": "SrZnPF", "space_group": "P4/nmm", "property": "surface energy and band edges", "of": {"face": "(1 0 1)", "termination": "Sr, with ZnF at 0.58 Å beneath it as cut"}, "method": {"name": "r²SCAN on a slab, with HSE06 for the band edges that are marked so", "program": "dft", "known_error": "In our tests on ten faces, ionisation energies were on average 0.4 eV off in HSE06 and 0.8 in r²SCAN, and up to 1.1 and 1.7 too low (MgO), and seven faces' affinities 0.3 and 0.4 eV off on average, and up to 0.9 and 1.2; the surface energy is untested."}, "notes": ["The cut breaks 10.1 Sr–P (3.27 Å), 5.1 Sr–F (2.46 Å), 5.1 Zn–P (2.48 Å) and 5.1 Zn–Zn (2.84 Å) bonds per nm², for the two new faces together.", "The Zn–Zn pairs were taken for bonds by their distances alone. Here those atoms are at most weakly bonded to each other, so those pairs are better read as contacts.", "The slab is bare and stoichiometric. A learned potential (PET-OMat) chose its cut and starting positions, from which r²SCAN relaxed it, with its middle held. A reconstruction may have been missed.", "The remaining notes are on the crystal's structure and ground state.", "The gap in r²SCAN is typically 20 to 30% too narrow, by our tests."], "values": {"surface_energy_J_per_m2": 0.77, "ionisation_energy_eV": 2.7, "electron_affinity_eV": 1.51, "ionisation_energy_hse06_eV": 2.91, "electron_affinity_hse06_eV": 1.2, "gap_at_face_eV": 1.19, "tensile_surface_stress_averaged_over_directions_N_per_m": 0.3, "outer_atoms_move_out_from_slab_middle_A": {"Sr": -0.19}}, "structure": {"origin_choice": 2, "cell": {"a": 4.013, "c": 9.014}, "sites": [["Sr", "2c", 0.25, 0.25, 0.3412], ["Zn", "2a", 0.75, 0.25, 0], ["P", "2c", 0.25, 0.25, 0.8392], ["F", "2b", 0.75, 0.25, 0.5]], "relaxed_in": "r²SCAN", "starting_structure": "a measured one from the Crystallography Open Database", "slab": {"atoms": 40, "thickness_A": 18.3, "surface_cell": {"a": 4.01, "b": 9.87, "gamma": 90.0}}}, "ground_state": {"method": "r²SCAN", "program": "dft", "energy_above_hull_meV_per_atom": 0, "magnetic_order": "none"}, "notes_on_the_results": {"notes": ["Another cut of this face gives 0.75 J/m²."]}, "run_times": {"this_property": ["The learned potential PET-OMat, first guess at the structure, which DFT may not use (8 atoms): 9 s on 4 vCPUs (AMD EPYC).", "The learned potential PET-OMat, screening and relaxations of candidate slabs, 3 runs (at most 128 atoms): from 23 s (1 face) to 1.7 min (13 faces) on 16 vCPUs (Intel Xeon), summing to 2.5 min.", "r²SCAN relaxation in a fixed cell, 8 runs (8 k-points, cell with vacuum): from 13 s (24 atoms, 5 steps) to 32 s (40 atoms, 5 steps) on 16 vCPUs (AMD EPYC), summing to 3.0 min.", "r²SCAN single point, 11 runs: from 6 s (8 atoms, 90 k-points) to 47 s (32 atoms, 10 k-points, cell with vacuum) on 4 vCPUs (AMD EPYC), summing to 3.6 min.", "r²SCAN single point, 4 runs (cell with vacuum): from 17 s to 22 s (both of those: 40 atoms, 15 k-points) on 16 vCPUs (AMD EPYC), summing to 80 s.", "r²SCAN single point with band energies, 4 runs (bands at 21 k-points, cell with vacuum): from 33 s (40 atoms, 15 k-points) to 54 s (48 atoms, 10 k-points) on 16 vCPUs (AMD EPYC), summing to 2.7 min.", "r²SCAN single point with band energies, 2 runs (8 atoms, bands at 1 k-point): 6 s (75 k-points) and 7 s (147 k-points) on 4 vCPUs (AMD EPYC).", "HSE06 single point (8 atoms, 147 k-points): 10 s on 16 vCPUs (AMD EPYC).", "HSE06 single point, 4 runs (cell with vacuum): from 2.9 min (24 atoms, 6 k-points) to 4.0 min (32 atoms, 3 k-points) on 16 vCPUs (AMD EPYC), summing to 14 min.", "Together these used 6.6 vCPU-hours.", "These runs were for 4 cuts of its faces together."]}}